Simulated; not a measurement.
{"formula": "LaNbO4", "space_group": "I4_1/a", "property": "the electronic and static permittivities, Born charges and optical vibrations at Γ", "method": {"name": "the dielectric response, starting from the crystal as relaxed in B3LYP", "program": "our DFT code", "run_in": "B3LYP", "as_run": ["Our DFT code calculated the response to a field and the vibrations at Γ by perturbation theory in B3LYP, for the relaxed crystal. The force constants come from a coarser k-mesh than usual, and are corrected by the change that r²SCAN shows between the two."], "by_quantity": ["birefringence: B3LYP, of the electrons alone, at long wavelengths; in size", "refractive index: B3LYP, of the electrons alone, at long wavelengths"], "in_general": "Perturbation theory gives the electronic permittivity and, except in most magnets, the Born charges. Where it can't take the ground state's functional, another stands in. Harmonic vibrations give the ions' part. Against measurements, r²SCAN's electronic permittivity was typically 5% off (HSE06's 2%), at worst 31% high or 66% low, and the top frequency 3%. Across 120 crystals, r²SCAN's static permittivity was typically 4% off below 20, and 21% above. Our DFT code gives the electrons' response and force constants. A repeat uses VASP. Our own scripts take slopes where runs give only forces or Berry phases, impose symmetry and sum rules, find the modes, and apply Gonze and Lee's formulas."}, "notes": ["Our DFT code calculated the response to a field and the vibrations at Γ by perturbation theory in B3LYP, for the relaxed crystal. The force constants come from a coarser k-mesh than usual, and are corrected by the change that r²SCAN shows between the two."], "values": {"electronic_permittivity": 3.98, "static_permittivity": 15.8, "refractive_index": 1.995, "birefringence": 0.048, "lowest_optical_vibration_at_Γ_in_cm⁻¹": 98, "highest_vibration_at_Γ_without_the_longitudinal_shift_in_cm⁻¹": 814, "highest_vibration_at_Γ_with_the_longitudinal_shift_in_cm⁻¹": 826}, "structure": {"origin_choice": 2, "cell": {"a": 5.448, "c": 11.799}, "sites": [["La", "4a", 0, 0.25, 0.125], ["Nb", "4b", 0, 0.25, 0.625], ["O", "16f", 0.1554, 0.0047, 0.709]], "relaxed_in": "B3LYP", "starting_structure": "a measured one from the Crystallography Open Database"}, "notes_on_the_results": {"notes": ["Electronic permittivity ε∞, with the ions held: 4.04 in the plane of a and b and 3.85 along c, with a mean of 3.98. Well below the gap and above the vibrations, the mean gives a refractive index of 1.995, and the birefringence is 0.048, with the lower index for a field along c.", "Born charges in e, as means over directions: La +4.51, Nb +5.01, O −2.38 (principal values −3.97, −1.85 and −1.32).", "Static permittivity, with the ions free and the cell held: 17.0 in the plane of a and b and 13.4 along c, with a mean of 15.8. Of the 11.8 that the ions add to the mean, 3.61 comes from the vibration at 143 cm⁻¹ (kinetic energy 85% O and 11% La), 2.60 from that at 173 cm⁻¹ (41% La, 31% Nb and 28% O) and 1.50 from that at 644 cm⁻¹ (76% O and 24% Nb). The polar vibrations' mean frequency, weighted by what each adds and taken over inverse squares, is 182 cm⁻¹.", "Optical vibrations at Γ, without the longitudinal shift, run from 98 to 814 cm⁻¹, and number 33. The lowest one's kinetic energy is 66% Nb, 23% O and 11% La, and the highest one's 100% O. With the field that a long polar wave brings, the highest frequency in any direction is 826 cm⁻¹, and that vibration's kinetic energy is 79% O and 20% Nb."]}, "run_times": {"this_calculation": ["Our DFT code, B3LYP DFPT Γ-point phonons with their ground state (12 atoms, 3×3×3 k-mesh): 6.6 min on 16 vCPUs (AMD EPYC).", "Our DFT code, r²SCAN DFPT Γ-point phonons with their ground state, 2 runs (12 atoms): 7 s (3×3×3 k-mesh) and 12 s (60 k-points) on 16 vCPUs (AMD EPYC).", "Our DFT code, B3LYP single point (12 atoms, 16 k-points): 9 s on 16 vCPUs (AMD EPYC).", "Our DFT code, B3LYP DFPT permittivity and Born charges with their ground state (12 atoms, 16 k-points): 97 s on 16 vCPUs (AMD EPYC).", "Together these used 2.3 vCPU-hours."]}}